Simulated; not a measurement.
{"formula": "Al(IO3)3", "space_group": "P6_3", "property": "lattice thermal conductivity", "of": {"temperature_K": 300}, "method": {"name": "the phonons' Boltzmann equation with three-phonon, four-phonon and isotope scattering, and wave-like tunnelling between branches, on forces from r²SCAN", "program": "The DFT code, phono3py 4.13 and FourPhonon 1.3, with our own scripts for the force constants", "known_error": "In our test of r²SCAN near 300 K on 44 crystals that are bonded in three dimensions, it lay typically 13% above single crystals' measured values and 50% above polycrystals', and one in ten was off by a factor of 2."}, "notes": ["The crystal is taken as perfectly ordered, and any mixing of its elements on one kind of site, as in a solid solution, would usually lower the conductivity, and greatly if their masses differ widely.", "The conductivity is a mean over directions, for the perfect lattice as it is at 0 K, whether or not that survives to this temperature.", "The force constants were fitted to the forces in 54 randomly displaced supercells, with Born charges found by perturbation theory with r²SCAN.", "The strongest bonds set the cubic forces' share, which says little of a loosely held atom.", "The carriers' medians are weighted by the heat that each mode carries, and that of the free path needn't be the product of the other two. These medians follow whichever modes still carry the heat, so more scattering can raise them.", "Branches are counted from the lowest at each wavevector.", "The phonons' mesh has 225 wavevectors, and a listed mode's share of the heat is that of all its equivalent wavevectors together. The modes nearest Γ also stand for the longer waves that the mesh misses, so their shares, and those of the lowest frequencies, depend on the mesh.", "Tunnelling between branches is in the conductivity, and is left out of the shares of the heat and of the medians.", "An element's sites are numbered in the order in which the structure lists them.", "Wavevectors q are in the reciprocal axes of the conventional cell.", "The values leave out spin–orbit coupling.", "The remaining notes are on the crystal's structure and ground state.", "The gap in r²SCAN is typically 20 to 30% too narrow, by our tests."], "structure": {"cell": {"a": 9.018, "c": 5.25}, "sites": [["Al", "2b", "1/3", "2/3", 0], ["I", "6c", 0.0226, 0.3355, 0.6416], ["O", "6c", 0.0423, 0.2161, 0.8982], ["O", "6c", 0.132, 0.5498, 0.7941], ["O", "6c", 0.1935, 0.7103, 0.2218]], "relaxed_in": "r²SCAN", "starting_structure": "a calculated one from the Materials Project"}, "values": {"conductivity_W_per_m_K": 2.2, "conductivity_by_axis_W_per_m_K": {"a": 2.2, "b": 2.2, "c": 2.2}, "isotopically_pure_conductivity_W_per_m_K": 2.2, "conductivity_in_100_nm_grains_W_per_m_K": 1.6, "conductivity_by_axis_within_one_100_nm_grain_W_per_m_K": {"a": 1.7, "b": 1.7, "c": 1.6}, "frequency_below_which_heat_is_carried_in_100_nm_grains_cm-1": {"50%": 47, "90%": 135}, "percent_of_heat_by_the_lowest_three_branches_in_100_nm_grains": 68, "lattice_thermal_diffusivity_mm2_per_s": 1.0, "isochoric_heat_capacity_MJ_per_m3_K": 2.17, "heat_carriers": {"median_free_path_nm": 29, "median_speed_km_per_s": 2.2, "median_lifetime_ps": 12, "percent_of_heat_capacity_that_carries_half_the_heat": 0.57}, "frequency_below_which_heat_is_carried_cm-1": {"50%": 39, "90%": 102}, "percent_of_heat_by_frequency_cm-1": {"0 to 40": 51, "40 to 60": 23, "60 to 80": 12, "80 to 100": 4, "100 to 120": 2, "120 to 140": 1, "140 to 160": 1, "160 to 180": 1, "over 180": 5}, "percent_of_heat_by_branch": {"1": 27, "2": 21, "3": 29, "4": 3, "5": 3, "6": 2, "7 to 78": 15}, "modes_that_carry_the_most_heat": [{"branch": 3, "at": "q = (1/5, 0, 0)", "equivalent_wavevectors": 6, "frequency_cm-1": 36, "speed_km_per_s": 4.0, "lifetime_ps": 19, "percent_of_heat": 8.8}, {"branch": 3, "at": "q = (1/5, 0, 1/9)", "equivalent_wavevectors": 12, "frequency_cm-1": 49, "speed_km_per_s": 3.6, "lifetime_ps": 12, "percent_of_heat": 7.6}, {"branch": 1, "at": "q = (1/5, 0, 1/9)", "equivalent_wavevectors": 12, "frequency_cm-1": 22, "speed_km_per_s": 2.3, "lifetime_ps": 30, "percent_of_heat": 7.4}, {"branch": 3, "at": "q = (0, 0, 1/9)", "equivalent_wavevectors": 2, "frequency_cm-1": 26, "speed_km_per_s": 3.6, "lifetime_ps": 66, "percent_of_heat": 6.9}, {"branch": 2, "at": "q = (1/5, 0, 0)", "equivalent_wavevectors": 6, "frequency_cm-1": 24, "speed_km_per_s": 2.6, "lifetime_ps": 27, "percent_of_heat": 5.5}, {"branch": 1, "at": "q = (1/5, 0, 0)", "equivalent_wavevectors": 6, "frequency_cm-1": 22, "speed_km_per_s": 2.4, "lifetime_ps": 28, "percent_of_heat": 4.6}, {"branch": 2, "at": "q = (1/5, 0, 1/9)", "equivalent_wavevectors": 12, "frequency_cm-1": 28, "speed_km_per_s": 2.3, "lifetime_ps": 18, "percent_of_heat": 4.3}, {"branch": 1, "at": "q = (1/5, 1/5, 1/9)", "equivalent_wavevectors": 12, "frequency_cm-1": 36, "speed_km_per_s": 2.1, "lifetime_ps": 13, "percent_of_heat": 2.4}], "heat_capacity_weighted_anharmonic_linewidth_percent_of_frequency": 1.8, "cubic_forces_at_classical_thermal_displacements_percent_of_harmonic": 15, "four_phonon_percent_of_heat_carrying_phonons_scattering": 8, "tunnelling_percent_of_conductivity": 12}, "ground_state": {"method": "r²SCAN", "program": "dft", "energy_above_hull_meV_per_atom": 0, "magnetic_order": "none"}, "notes_on_the_results": {"notes": ["The conductivity would be 8% higher without four-phonon scattering, and 1% higher in the relaxation-time approximation.", "Our own correction for the longest sound waves, which phono3py's mesh samples poorly, gives 17% of the conductivity.", "The grains' walls are taken to scatter every phonon. The conductivity in grains includes 0.26 W/(m K) of tunnelling, which was calculated again with the walls' scattering added to the modes' widths. The values by axis within one grain include tunnelling.", "Tunnelling isn't calculated again for the mean values without four-phonon scattering and with one isotope of each element, but is held at 0.26 W/(m K).", "By the fitted force constants, the lowest optical mode at Γ is 76 cm⁻¹, with 68% of its kinetic energy on I and 31% on O (26% on O1); and the lowest mode of the waves that double the cell, at M, is 42 cm⁻¹, moving the atoms mostly perpendicular to c, with 69% of its kinetic energy on I and 26% on O. A mode can be low because its atoms are heavy, so these shares needn't show which atom is held most loosely.", "A separate calculation of its harmonic spectrum, by frozen waves, found no imaginary mode at its own wavevectors.", "The remaining notes are on the crystal's structure and ground state.", "An estimate puts this formula's other structure higher. It rests on a stored DFT result in the DFT code's r²SCAN+rVV10, shifted by a fit to the scale of the DFT code's r²SCAN. Only the shift depends on a structure that a learned potential relaxed."]}, "run_times": {"this_property": ["Drawing of randomly displaced supercells: 2 s on 4 vCPUs (AMD EPYC).", "r²SCAN single point, 58 runs: from 9 s (104 atoms, 2 k-points) to 33 s (130 atoms, 4 k-points) on 16 vCPUs (AMD EPYC), summing to 18 min.", "r²SCAN DFPT permittivity and Born charges with their ground state (26 atoms, 45 k-points, further k-points of its own for the field's response): 18 s on 16 vCPUs (AMD EPYC).", "phono3py and FourPhonon, phonon Boltzmann transport with three-phonon scattering and randomly sampled four-phonon processes, after a fit of force constants to given forces (26 atoms, 225 three-phonon q-points): 3.4 min on 16 vCPUs (AMD EPYC).", "Together these used 5.8 vCPU-hours."]}}